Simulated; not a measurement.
{"formula": "La2Si3O9", "space_group": "P6_3/m", "property": "surface energy and band edges", "of": {"face": "(1 0 -1 0)", "termination": "2 O, with 2 O at 0.25 Å and 2 La at 0.42 Å beneath it as cut"}, "method": {"name": "r²SCAN on a slab, with HSE06 for the band edges that are marked so", "program": "dft", "known_error": "In our tests on ten faces, ionisation energies were on average 0.4 eV off in HSE06 and 0.8 in r²SCAN, and up to 1.1 and 1.7 too low (MgO), and seven faces' affinities 0.3 and 0.4 eV off on average, and up to 0.9 and 1.2; the surface energy is untested."}, "notes": ["The band edges are the crystal's own, and leave out the face's states in the gap.", "The cut breaks 11.6 La–O (2.39 to 2.51 Å) bonds per nm², for the two new faces together.", "The slab is bare and stoichiometric. A learned potential (PET-OMat) chose its cut and starting positions, from which r²SCAN relaxed it, with its middle held. A reconstruction may have been missed.", "The remaining notes are on the crystal's structure and ground state.", "The gap in r²SCAN is typically 20 to 30% too narrow, by our tests."], "caution": "Some of these results are doubtful; see the notes after them.", "structure": {"cell": {"a": 6.786, "c": 10.161}, "sites": [["La", "4f", "1/3", "2/3", 0.0272], ["Si", "6h", 0.2738, 0.0398, 0.25], ["O", "6h", 0.0338, 0.7938, 0.25], ["O", "12i", 0.0419, 0.6362, 0.6175]], "relaxed_in": "r²SCAN", "starting_structure": "a calculated one from the Materials Project", "slab": {"atoms": 84, "thickness_A": 17.6, "surface_cell": {"a": 6.79, "b": 10.16, "gamma": 90.0}}}, "values": {"surface_energy_J_per_m2": 0.91, "ionisation_energy_eV": 6.86, "electron_affinity_eV": 1.95, "ionisation_energy_hse06_eV": 7.64, "electron_affinity_hse06_eV": 1.54, "gap_at_face_eV": 4.25, "filled_surface_states_above_valence_top_eV": 0.65, "tensile_surface_stress_averaged_over_directions_N_per_m": 0.8, "outer_atoms_move_out_from_slab_middle_A": {"O": 0.04}}, "ground_state": {"method": "r²SCAN", "program": "dft", "energy_above_hull_meV_per_atom": 43, "magnetic_order": "none"}, "notes_on_the_results": {"notes": ["The surface stress isn't converged with thickness: a thinner slab gives 0.4 N/m.", "The remaining notes are on the crystal's structure and ground state.", "Learned potentials relaxed some other structures of this formula and put them higher, and DFT didn't calculate them, so one may still be lower."]}, "run_times": {"this_property": ["The learned potential PET-OMat, first guess at the structure, which DFT may not use (28 atoms): 8 s on 4 vCPUs (Intel Xeon).", "The learned potential PET-OMat, screening and relaxations of candidate slabs, 4 runs: from 2.0 min (at most 128 atoms, 1 face) to 11 min (at most 200 atoms, 3 faces) on 16 vCPUs (AMD EPYC), summing to 27 min.", "r²SCAN relaxation in a fixed cell (56 atoms, 6 k-points, cell with vacuum, 7 steps): 61 s on 4 vCPUs (AMD EPYC 9R45).", "r²SCAN relaxation in a fixed cell, 5 runs (cell with vacuum): from 22 s (56 atoms, 9 k-points, 7 steps) to 83 s (112 atoms, 6 k-points, 7 steps) on 16 vCPUs (AMD EPYC), summing to 3.9 min.", "r²SCAN single point, 8 runs (cell with vacuum): from 11 s (56 atoms, 9 k-points) to 40 s (112 atoms, 6 k-points) on 16 vCPUs (AMD EPYC), summing to 3.0 min.", "r²SCAN single point, 4 runs: from 11 s (28 atoms, 3×3×3 k-mesh) to 21 s (56 atoms, 4 k-points, cell with vacuum) on 4 vCPUs, summing to 66 s.", "r²SCAN single point with band energies, 3 runs (cell with vacuum): from 29 s (84 atoms, 9 k-points, bands at 8 k-points) to 1.9 min (112 atoms, 6 k-points, bands at 17 k-points) on 16 vCPUs (AMD EPYC), summing to 3.5 min.", "r²SCAN single point with band energies (28 atoms, 18 k-points, bands at 1 k-point): 10 s on 4 vCPUs (AMD EPYC).", "HSE06 single point with band energies (28 atoms, 18 k-points, bands at 1 k-point): 13 s on 16 vCPUs (AMD EPYC).", "HSE06 single point, 3 runs (cell with vacuum): from 8.1 min (56 atoms, 4 k-points) to 60 min (84 atoms, 2 k-points) on 16 vCPUs (AMD EPYC), summing to 90 min.", "Together these used 34 vCPU-hours.", "These runs were for 3 cuts of its faces together."]}}